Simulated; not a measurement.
{"step": "CH2OH* → CHOH* + H*", "face": "NiAl(110)", "about": "Part of a network of reactions for the thermal atomic layer deposition of NiAl on itself. The slab was cut from the crystal at rev-vdW-DF2's lattice (a = 2.881 Å), and is 6.2 Å thick, with its lowest 50% of atoms held and Al and Ni outermost. In rev-vdW-DF2 it had the lowest surface energy of 8 endings of 5 low-index faces that aren't polar, each in its smallest cell, at chemical potentials midway between those of the film's equilibria with its two neighbouring solids. In rev-vdW-DF2's tests of this slab with Cl, CO and an adatom, a finer k-mesh than the energies' moved an energy of adsorption by up to 0.02 eV (1.2%), a wider cell (where the site was the same) by 0.01 eV (1.1%), and more held layers by 0.04 eV (2.9%), where the percentages are of those energies' mean size.", "method": "Plane-wave PAW DFT in our DFT code. rev-vdW-DF2 made the structures and vibrations, from starts that learned potentials proposed, and r²SCAN+rVV10, optB88-vdW and RPBE are single points on those structures. optB88-vdW is close kin to rev-vdW-DF2, so their agreement shows little, and RPBE has no dispersion, so it binds large fragments too weakly. A star marks what is adsorbed. Each fragment is alone in its cell on a clean face, where a film that grows is crowded and rough. Energies are electronic, with no zero-point energy unless they say so. The slab is Al32Ni32, with its lowest 32 atoms held, in a cell of 0.94 nm² by 22.5 Å, with a dipole correction. Its k-mesh is 2×2 shifted for structures and 3×3 for energies, which are extrapolated from a Gaussian smearing of 0.2 eV. Each energy had a search for lower electronic states. rev-vdW-DF2's also tested for a magnet, and the other methods have spin only where it found one. Wavenumbers are with the slab held still, so by the reduced mass the stretch of a bond to one of its atoms is too low, by up to about half where that atom is much the lighter. Reactants and products are each at their lowest found, and apart, from runs that aren't among those timed here. Atoms count as bonded within 1.22 times the sum of their covalent radii plus 0.1 Å, and hollows of different stacking aren't told apart.", "search": "The learned potential PET-MAD began 18 scans and 40 guesses with the bonds half made, and refined the lowest, which it also tried at 24 other places. Another learned potential climbed from 32 copies of the lowest tops. DFT tried 4 of the lowest paths, and a lower one may exist. Moves between sites and conformers are taken to be faster than the step. One calculator jumped between all these structures, which is the likely cause of any warning on its trajectory's energy.", "known_errors": ["Against 15 barriers of small molecules on Ru, Rh, Ir and NiAl, derived from measurements (three are those of functionals that match molecular beams, one of them RPBE), the mean absolute error was 0.41 eV (46% of the mean size) in rev-vdW-DF2, 0.50 (55%) in r²SCAN+rVV10, 0.35 (39%) in optB88-vdW and 0.16 (18%) in RPBE. On average rev-vdW-DF2 put the 7 from the gas 0.56 eV (77%) too low, the 5 splittings on the surface 0.29 eV (31%) too low and the 3 recombinations 0.28 eV (22%) too high. In rev-vdW-DF2, 29 differences between them of over 0.2 eV (0.87 on average) were 58% off, and 86% had the right sign. So rev-vdW-DF2 missed our pass mark (0.2 eV and 25%, with differences under 50% off and 85% right in sign). RPBE met it. Trends between faces are barely tested. No measured case had a halogen, a precursor or a large ligand, or was on Mo or a silicide.", "A random 162 steps were searched again on PET-MAD alone, about three times as hard and from another seed. In rev-vdW-DF2 its top was over 0.1 eV lower (about 14% of a typical barrier) in 24, and that much higher in 11. Only 10 of the lower ones were converged saddles that lead to the products, and those were at most 0.5 eV lower.", "As a test of the program alone, VASP made r²SCAN+rVV10 single points on the same structures for 1099 steps of smaller fragments without spin. Its barriers differed from our DFT code's by a mean 0.004 eV (0.6% of their mean size), and by at most 0.03."], "outcome": "The top is a saddle that was converged on DFT's forces, with a negative curvature along its mode. DFT relaxations from its two sides gave the structures before and after it. Those could stop at 0.05 eV/Å, so either may be a shelf and no true minimum.", "top_above_the_reactants_eV": {"rev-vdW-DF2": 0.77, "r²SCAN+rVV10": 0.74, "optB88-vdW": 0.82, "RPBE": 0.91, "range": "0.17 eV, 21% of their mean size (0.08 eV without RPBE)"}, "reaction_energy_eV": {"rev-vdW-DF2": 0.31, "r²SCAN+rVV10": 0.23, "optB88-vdW": 0.34, "RPBE": 0.47, "range": "0.24 eV, 71% of their mean size (0.11 eV without RPBE)", "signs": "agree"}, "rates": {"about": "By transition-state theory, at kT/h over the highest in free energy of the top and the two sides, with no tunnelling, diffusion or count of equivalent paths. Where two fragments meet, a constant is per site, and is to be multiplied by both coverages. The adsorbate's atoms vibrate harmonically on a rigid slab, with imaginary modes and those under 50 cm⁻¹ raised to that, which understates the entropy of what is loosely bound.", "°C": [200, 300, 400], "forward": {"rev-vdW-DF2_zero_point_change_to_the_top_eV": -0.15, "rev-vdW-DF2_prefactor_over_the_top_at_300_°C_per_s": "2.7e+12", "log10_rate_constant_per_s": {"rev-vdW-DF2": [5.7, 7.0, 7.8], "r²SCAN+rVV10": [6.1, 7.2, 8.0], "optB88-vdW": [5.2, 6.5, 7.5], "RPBE": [4.2, 5.7, 6.7], "range": [1.9, 1.5, 1.3], "range_without_RPBE": [0.9, 0.7, 0.5]}}, "backward": {"rev-vdW-DF2_zero_point_change_to_the_top_eV": 0.0, "rev-vdW-DF2_prefactor_over_the_top_at_300_°C_per_s": "1.0e+13", "log10_rate_constant_per_s": {"rev-vdW-DF2": [8.1, 9.0, 9.6], "r²SCAN+rVV10": [7.5, 8.5, 9.2], "optB88-vdW": [7.9, 8.8, 9.5], "RPBE": [8.2, 9.1, 9.7], "range": [0.7, 0.6, 0.5], "range_without_RPBE": [0.6, 0.5, 0.4]}}}, "in_rev-vdW-DF2": {"apart": {"CH2OH*": "C to 1 Ni; O to 1 Al", "CHOH*": "C to 2 Al and 1 Ni; O to 1 Al", "H*": "H to 1 Al and 2 Ni"}, "along_the_path": {"before": {"eV_against_the_top_on_the_structures_mesh": -0.73, "parting_C1–H3_Å": 1.1, "bonded": "C to 1 Ni; O to 1 Al"}, "top": {"eV_against_the_top_on_the_structures_mesh": 0.0, "parting_C1–H3_Å": 1.74, "bonded": "C to 1 Al and 1 Ni; H to 1 Ni; O to 1 Al"}, "after": {"eV_against_the_top_on_the_structures_mesh": -0.16, "parting_C1–H3_Å": 2.35, "bonded": "C to 1 Al and 1 Ni; H to 1 Al and 1 Ni; O to 1 Al"}}, "at_the_top": {"bonds_to_the_slab_Å": {"C1–Ni(s)": [1.99], "C1–Al(s)": [2.03], "H3–Ni(s)": [1.5], "O4–Al(s)": [1.98]}, "own_bonds_Å": {"C1–H2": 1.1, "C1–O4": 1.5, "O4–H5": 0.98}, "bader_charge_e": -1.07, "bader_charges_e": {"C1": -0.37, "H2": 0.05, "H3": -0.13, "O4": -1.17, "H5": 0.56}, "work_function_eV": {"clean": 4.89, "with_it": 4.34}, "d_band_centre_of_the_bonded_atoms_when_clean_eV": -1.53, "largest_move_of_a_slab_atom_Å": 0.18, "wavenumbers_cm-1": "749i 171 204 336 348 463 516 577 756 928 1107 1235 1868 3017 3458", "structure_Å": "C1 0.00 0.00 1.50; H2 0.01 0.58 2.43; H3 -1.65 0.53 1.34; O4 -0.19 -1.44 1.86; H5 -1.06 -1.55 2.32; Al(s) 1.44 0.26 0.09; Ni(s) -1.17 0.37 -0.07; Al(s) -0.26 -2.18 0.02"}}, "run_times": ["a search for a fragment's poses with the learned potential PET-MAD (69 atoms): 130 s on 16 vCPUs (AMD EPYC).", "a search for a step's saddles with the learned potential PET-MAD (69 atoms): 629 s on 16 vCPUs (AMD EPYC).", "rev-vdW-DF2 search for a saddle and its ends in our DFT code, with the learned potential PET-MAD choosing the steps, 2 runs (69 atoms): 237 to 404 s each on 16 vCPUs (AMD EPYC).", "rev-vdW-DF2 relaxation of a slab in our DFT code (64 atoms): 23 s on 16 vCPUs (AMD EPYC).", "rev-vdW-DF2 single point on a slab in our DFT code, with a search for lower electronic states, 3 runs (64 to 69 atoms): 11 to 165 s each on 16 vCPUs (AMD EPYC).", "r²SCAN+rVV10 single point on a slab in our DFT code, with a search for lower electronic states, 2 runs (64 to 69 atoms): 71 to 109 s each on 16 vCPUs (AMD EPYC).", "optB88-vdW single point on a slab in our DFT code, with a search for lower electronic states, 2 runs (64 to 69 atoms): 18 to 38 s each on 16 vCPUs (AMD EPYC).", "RPBE single point on a slab in our DFT code, with a search for lower electronic states, 2 runs (64 to 69 atoms): 17 to 34 s each on 16 vCPUs (AMD EPYC).", "searches for saddles and their ends with a learned potential, and not DFT (69 atoms): 19 s on one shared H100.", "rev-vdW-DF2 force constants of an adsorbate by finite differences in our DFT code (69 atoms): 314 s on 16 vCPUs (AMD EPYC)."]}